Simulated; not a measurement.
{"material": "I4/mmm In(001) on I-42d CuBSe₂(103)", "family": "metals on semiconductors and insulators", "design": {"substrate": "CuBSe2", "film": "In", "fit": 1}, "method": "One abrupt interface between two stoichiometric slabs in vacuum, at 0 K, with the film strained to the substrate. Indices are on the axes of each space group's standard setting. Each crystal was relaxed beforehand in r²SCAN+rVV10 in VASP. The learned potential PET-MAD ranked its faces and endings, and with D3 chose the arrangement, and but for magnetic metals and some other magnets set the film's thinning and inner displacements and each slab's far face, which DFT holds as they are. r²SCAN+rVV10 in our DFT code (PAW, 480 eV, dipole correction) relaxed up to 6 Å on each side of the interface, and the same atoms of each slab alone, for up to three pairs of endings. The values are those of the pair with the highest work of separation less the cost of its two cuts, which is the potential's less what the bare slabs gain in DFT. Band edges are those of the unstrained bulk crystals in HSE06, plus any spin–orbit shift from r²SCAN in VASP, lined up by the atoms' potentials in each slab's middle, and followed to the interface along any field there.", "check_against_measurements": {"summary": "The barriers were compared with published measurements on 249 pairs, whatever face was measured and with a pair's two barriers related by its measured gap, and were 0.45 eV off for electrons and 0.53 for holes (root mean square), with the largest misses on wide gaps. Their differences between two substrates under one metal beat predicting none, though for electrons only narrowly without the gaps of over 5 eV, but those between two metals on one substrate didn't: they were 0.44 eV off against 0.38, though 70% of those measured at 0.2 eV or more had the right sign. The works were compared with those of 62 pairs, mostly from liquid drops on ceramics or glass and then raised by 28% (the median by which the solid metals' calculated surface energies exceed their liquids' measured surface tensions), and were 0.76 J/m² too high on average, most of all on nitrides, SiC and diamond, and their differences were worse than predicting none (1.04 against 0.54 J/m²). The dipole is unchecked. Where two metals' barriers were calculated to differ by 0.65 eV or more, the measured difference was typically a third of that, so a ranking of metals is the calculation's, and may not hold in real contacts. The 25 electron barriers that were calculated at 0.6 eV or less, with 1.5 eV or more for holes, were 0.5 eV too low on average. About a fifth of the library was added after this comparison: most of its magnets, ordered alloys and semimetals, every crystal of over 24 atoms, and those with Pr, Nd or a noble gas. Eleven electron barriers with those metals, seven of them Cr's, were then 0.77 eV off, or 0.43 without Cr on BN, which was 2.2 eV too low. Three more were stopped unfinished.", "properties": {"electron barrier": {"bar": "missed, with an error in a change of substrate of 0.63 eV, against a bar of 0.40 and 1.31 for predicting no change", "least_change_taken_as_resolved": "0.65 eV"}, "hole barrier": {"bar": "missed, with an error in a change of substrate of 0.80 eV, against a bar of 0.40 and 1.71 for predicting no change", "least_change_taken_as_resolved": "0.8 eV"}}, "failed": {"a barrier's change between two metals on one substrate": "an error of 0.44 eV, against a bar of 0.40 and 0.38 for predicting no change", "work of separation": "an error in a change of 1.04 J/m², against a bar of 0.45 and 0.54 for predicting no change"}}, "warnings": ["Nothing tests whether the two crystals would react, or whether this interface could be grown. Other faces, endings or oxygen contents can give very different values."], "caution": "Some of these results are doubtful; see the notes after them.", "substrate": {"formula": "CuBSe2", "space_group": "I-42d", "face": "(103)", "cells_in_the_ending": 1, "outer_planes_before_relaxing": "Cu, Se at 0.3 Å, CuSe at 0.8 Å, B at 1.4 Å", "hse06_gap_eV": 2.34, "r2scan_rvv10_gap_without_spin_orbit_coupling_eV": 1.66, "spin_orbit_coupling_included": true, "bare_ionisation_energy_eV": 5.58, "bare_electron_affinity_eV": 3.24}, "film": {"formula": "In", "space_group": "I4/mmm", "face": "(001)", "cells_in_the_ending": 1, "outer_planes_before_relaxing": "In, In at 2.4 Å", "note": "The lattice lengths are the unstrained crystal's, and the bare levels the strained film's.", "bare_work_function_eV": 4.02}, "fit": "9 cells of In(001) on 2 of CuBSe₂(103), with [100] along [3-1-1], in 97.7 Å² and 157 atoms; the film is strained by +2.7% and −3.4% in the plane and +1.1% along its normal", "values": {"electron_barrier_eV": 1.16, "hole_barrier_eV": 1.19, "work_of_separation_J_per_m2": 0.68, "shortest_distance_across_A": 2.58, "interface_dipole_eV": -0.37}, "standard_errors": {}, "definitions": {"electron_barrier_eV": "The substrate's conduction edge less the Fermi level.", "hole_barrier_eV": "The Fermi level less the substrate's valence edge.", "work_of_separation_J_per_m2": "The energy to part the interface into two relaxed slabs, with the film still strained.", "shortest_distance_across_A": "The shortest distance between an atom of the substrate and one of the film.", "interface_dipole_eV": "How far joining raises the film's levels against the substrate's, from where a common vacuum level puts them."}, "search": ["the learned potential PET-MAD, with D3's dispersion, relaxed 32 placings of 2 pairs of endings, and has a work of separation of 0.74 J/m² for this one", "CuBSe₂ ends, before relaxing and in one cell of its face, in Cu, Se at 0.3 Å, CuSe at 0.8 Å, B at 1.4 Å"], "other_endings": ["in the same DFT with CuBSe₂ ending in Se, B at 0.5 Å, Se at 0.8 Å, B at 1.2 Å, which ranks 0.19 J/m² behind: electron barrier 1.13 eV, hole barrier 1.21 eV, dipole −0.94 eV and work of separation 0.49 J/m² (its joined cell's furthest atom, of In, moved 1.82 Å; less sure, for a rearranged joined cell)"], "bonding": "shortest distance across 2.58 Å (In–Cu, the film's atom first); contacts within 1.17 times their covalent radii and 0.7 Å of both atoms' shortest: In–Cu 11.3 per nm² at 2.58–2.86 Å, In–Se 3.1 per nm² at 2.81–2.99 Å", "structure": {"cell_A": [[2.637, 9.264, 0.0], [-10.547, 0.0, 0.0], [0.0, 0.0, 44.8]], "symbols": "Se B Se B Se Cu Se Cu Se B Se B Se Cu Se Cu Se B Se B Se Cu Se Cu Se B Se B Se Cu Se Cu Se B Se B Se Cu Se Cu Se B Se B Se Cu Se Cu Se B Se B Se Cu Se Cu Se B Se B Se Cu Se Cu Se B Se B Se Cu Se Cu Se B Se B Se Cu Se Cu Se B Se B Se Cu Se Cu Se B Se B Se Cu Se Cu Se B Se B Se Cu Se Cu Se B Se B Se Cu Se Cu In In In In In In In In In In In In In In In In In In In In In In In In In In In In In In In In In In In In In In In In In In In In In", "substrate_atoms": 112, "positions_from_the_learned_potential_A": [[-3.91, 3.36, 7.11], [-4.81, 2.1, 8.18], [-4.21, 0.19, 7.96], [-2.37, 7.96, 9.02], [-6.57, 6.28, 8.88], [-2.74, 4.31, 8.95], [-1.04, 2.55, 9.46], [-2.68, 0.84, 9.74], [-4.04, 8.12, 10.03], [-5.27, 6.44, 10.5], [-4.16, 4.75, 10.82], [-5.29, 3.03, 11.19], [-3.96, 1.48, 11.64], [-2.63, 8.76, 11.83], [-6.35, 7.0, 12.21], [-2.65, 5.27, 12.56], [-1.32, 3.32, 12.76], [-2.64, 1.77, 13.23], [-1.56, 0.02, 13.57], [-5.27, 7.53, 13.91], [-3.96, 5.98, 14.38], [-5.27, 4.02, 14.6], [-3.71, 2.27, 14.94], [-5.27, 0.52, 15.29], [-6.59, 7.82, 15.5], [-2.64, 6.27, 15.97], [-1.56, 4.52, 16.32], [-2.64, 2.77, 16.66], [-1.32, 1.22, 17.13], [-5.27, 8.53, 17.35], [-3.71, 6.77, 17.69], [-5.27, 5.02, 18.03], [-3.96, 3.06, 18.25], [-5.27, 1.51, 18.72], [-6.83, 9.02, 19.06], [-2.64, 7.27, 19.4], [-6.59, 5.73, 19.87], [-2.64, 3.76, 20.09], [-1.08, 2.01, 20.43], [-2.61, 0.25, 20.74], [-3.95, 7.56, 20.99], [-5.27, 6.01, 21.42], [-4.18, 4.28, 21.82], [-5.27, 2.53, 22.15], [-3.95, 0.96, 22.55], [-2.66, 8.29, 22.84], [-6.31, 6.55, 23.16], [-2.68, 4.76, 23.63], [-1.3, 2.82, 23.82], [-2.7, 1.3, 24.14], [-4.12, 8.79, 24.63], [-4.85, 6.96, 24.46], [-3.98, 5.56, 25.49], [-5.33, 3.53, 25.74], [-3.71, 1.72, 25.86], [-5.24, 0.0, 26.56], [-9.19, 3.36, 7.11], [0.46, 2.1, 8.18], [-9.48, 0.19, 7.96], [-7.64, 7.96, 9.02], [-1.3, 6.28, 8.88], [-8.01, 4.31, 8.95], [-6.32, 2.55, 9.46], [-7.95, 0.84, 9.74], [1.23, 8.12, 10.03], [-0.0, 6.44, 10.5], [1.12, 4.75, 10.82], [-0.02, 3.03, 11.19], [-9.23, 1.48, 11.64], [-7.9, 8.76, 11.83], [-1.07, 7.0, 12.21], [-7.92, 5.27, 12.56], [-6.59, 3.32, 12.76], [-7.91, 1.77, 13.23], [-6.83, 0.02, 13.57], [-0.0, 7.53, 13.91], [1.32, 5.98, 14.38], [-0.0, 4.02, 14.6], [-8.99, 2.27, 14.94], [-0.0, 0.52, 15.29], [-1.32, 7.82, 15.5], [-7.91, 6.27, 15.97], [-6.83, 4.52, 16.32], [-7.91, 2.77, 16.66], [-6.59, 1.22, 17.13], [-0.0, 8.53, 17.35], [1.56, 6.77, 17.69], [-0.0, 5.02, 18.03], [-9.23, 3.06, 18.25], [-0.0, 1.51, 18.72], [-1.56, 9.02, 19.06], [-7.91, 7.27, 19.4], [-1.32, 5.73, 19.87], [-7.91, 3.76, 20.09], [-6.35, 2.01, 20.43], [-7.88, 0.25, 20.73], [1.32, 7.55, 20.99], [-0.0, 6.0, 21.42], [1.09, 4.27, 21.82], [-0.0, 2.53, 22.16], [-9.23, 0.94, 22.53], [-7.93, 8.27, 22.85], [-1.07, 6.55, 23.14], [-7.9, 4.76, 23.58], [-6.6, 2.8, 23.77], [-7.96, 1.25, 24.12], [1.11, 8.82, 24.62], [0.38, 6.98, 24.44], [1.3, 5.57, 25.39], [-0.03, 3.54, 25.94], [-8.97, 1.64, 25.83], [-0.2, 0.09, 26.56], [-5.01, 5.52, 37.69], [-7.06, 4.48, 35.32], [-5.01, 5.52, 32.96], [-6.9, 4.37, 30.77], [-6.11, 4.98, 27.88], [-8.23, 6.55, 37.69], [0.26, 5.51, 35.32], [-8.23, 6.55, 32.96], [0.45, 5.77, 30.46], [-8.32, 6.97, 27.78], [-0.91, 7.58, 37.69], [-2.96, 6.54, 35.32], [-0.91, 7.58, 32.96], [-2.71, 6.43, 30.63], [-0.77, 8.01, 28.15], [-5.89, 2.43, 37.69], [-7.94, 1.4, 35.32], [-5.89, 2.43, 32.96], [-7.74, 1.34, 30.65], [-6.81, 2.04, 27.55], [-9.11, 3.46, 37.69], [-0.62, 2.43, 35.32], [-9.11, 3.46, 32.96], [-0.86, 2.77, 30.66], [-9.19, 3.71, 28.53], [-1.79, 4.49, 37.69], [-3.84, 3.45, 35.32], [-1.79, 4.49, 32.96], [-3.72, 3.86, 29.43], [-1.56, 5.22, 27.5], [-4.13, 8.6, 37.69], [-6.18, 7.57, 35.32], [-4.13, 8.61, 32.96], [-6.03, 7.34, 30.46], [-3.86, 8.4, 28.63], [-9.99, 0.37, 37.69], [1.14, 8.6, 35.32], [-9.99, 0.37, 32.96], [0.9, 8.76, 30.71], [-10.05, 0.43, 29.01], [-2.67, 1.4, 37.69], [-4.72, 0.37, 35.32], [-2.67, 1.4, 32.96], [-4.49, 1.1, 30.28], [-1.67, 2.19, 27.66]], "relaxed_positions_A": [[-3.91, 3.36, 7.11], [-4.81, 2.1, 8.18], [-4.21, 0.19, 7.96], [-2.37, 7.96, 9.02], [-6.57, 6.28, 8.88], [-2.74, 4.31, 8.95], [-1.04, 2.55, 9.46], [-2.68, 0.84, 9.74], [-4.04, 8.12, 10.03], [-5.27, 6.44, 10.5], [-4.16, 4.75, 10.82], [-5.29, 3.03, 11.19], [-3.96, 1.48, 11.64], [-2.63, 8.76, 11.83], [-6.35, 7.0, 12.21], [-2.65, 5.27, 12.56], [-1.32, 3.32, 12.76], [-2.64, 1.77, 13.23], [-1.56, 0.02, 13.57], [-5.27, 7.53, 13.91], [-3.96, 5.98, 14.38], [-5.27, 4.02, 14.6], [-3.71, 2.27, 14.94], [-5.27, 0.52, 15.29], [-6.59, 7.82, 15.5], [-2.64, 6.27, 15.97], [-1.56, 4.52, 16.32], [-2.64, 2.77, 16.66], [-1.32, 1.22, 17.13], [-5.27, 8.53, 17.35], [-3.71, 6.77, 17.69], [-5.27, 5.02, 18.03], [-3.96, 3.06, 18.25], [-5.27, 1.51, 18.72], [-6.83, 9.02, 19.06], [-2.64, 7.27, 19.4], [-6.59, 5.73, 19.87], [-2.64, 3.76, 20.09], [-1.08, 2.01, 20.43], [-2.61, 0.25, 20.74], [-3.95, 7.55, 20.99], [-5.28, 6.0, 21.43], [-4.19, 4.27, 21.82], [-5.27, 2.52, 22.17], [-3.94, 0.96, 22.56], [-2.66, 8.29, 22.85], [-6.31, 6.55, 23.16], [-2.64, 4.73, 23.58], [-1.29, 2.8, 23.85], [-2.71, 1.29, 24.18], [-4.12, 8.8, 24.63], [-4.8, 6.95, 24.42], [-3.92, 5.56, 25.44], [-5.3, 3.56, 25.82], [-3.72, 1.71, 25.88], [-5.29, 0.04, 26.62], [-9.19, 3.36, 7.11], [0.46, 2.1, 8.18], [-9.48, 0.19, 7.96], [-7.64, 7.96, 9.02], [-1.3, 6.28, 8.88], [-8.01, 4.31, 8.95], [-6.32, 2.55, 9.46], [-7.95, 0.84, 9.74], [1.23, 8.12, 10.03], [-0.0, 6.44, 10.5], [1.12, 4.75, 10.82], [-0.02, 3.03, 11.19], [-9.23, 1.48, 11.64], [-7.9, 8.76, 11.83], [-1.07, 7.0, 12.21], [-7.92, 5.27, 12.56], [-6.59, 3.32, 12.76], [-7.91, 1.77, 13.23], [-6.83, 0.02, 13.57], [0.0, 7.53, 13.91], [1.32, 5.98, 14.38], [0.0, 4.02, 14.6], [-8.99, 2.27, 14.94], [0.0, 0.52, 15.29], [-1.32, 7.82, 15.5], [-7.91, 6.27, 15.97], [-6.83, 4.52, 16.32], [-7.91, 2.77, 16.66], [-6.59, 1.22, 17.13], [0.0, 8.53, 17.35], [1.56, 6.77, 17.69], [0.0, 5.02, 18.03], [-9.23, 3.06, 18.25], [0.0, 1.51, 18.72], [-1.56, 9.02, 19.06], [-7.91, 7.27, 19.4], [-1.32, 5.73, 19.87], [-7.91, 3.76, 20.09], [-6.35, 2.01, 20.43], [-7.88, 0.25, 20.73], [1.32, 7.55, 21.0], [-0.01, 6.0, 21.43], [1.08, 4.26, 21.82], [-0.01, 2.52, 22.19], [-9.23, 0.94, 22.54], [-7.94, 8.29, 22.88], [-1.06, 6.55, 23.14], [-7.9, 4.75, 23.58], [-6.58, 2.8, 23.8], [-7.96, 1.25, 24.13], [1.11, 8.8, 24.64], [0.42, 6.95, 24.43], [1.29, 5.53, 25.4], [-0.01, 3.51, 26.05], [-8.93, 1.66, 25.84], [-0.16, 0.11, 26.56], [-4.87, 5.51, 37.79], [-6.92, 4.48, 35.42], [-4.87, 5.52, 33.06], [-6.92, 4.45, 30.79], [-5.85, 5.19, 27.97], [-8.1, 6.54, 37.79], [0.4, 5.51, 35.42], [-8.09, 6.55, 33.06], [0.37, 5.75, 30.53], [-8.33, 6.99, 27.83], [-0.77, 7.57, 37.79], [-2.82, 6.54, 35.42], [-0.77, 7.58, 33.06], [-2.7, 6.66, 30.72], [-0.82, 8.03, 28.21], [-5.75, 2.43, 37.79], [-7.8, 1.39, 35.42], [-5.75, 2.43, 33.06], [-7.52, 1.34, 30.67], [-6.7, 2.11, 27.68], [-8.97, 3.46, 37.79], [-0.48, 2.42, 35.42], [-8.97, 3.46, 33.06], [-0.58, 2.66, 30.81], [-9.13, 3.78, 28.5], [-1.65, 4.48, 37.79], [-3.7, 3.45, 35.42], [-1.65, 4.49, 33.06], [-3.62, 3.74, 29.99], [-1.54, 5.09, 27.8], [-3.99, 8.6, 37.79], [-6.05, 7.57, 35.42], [-3.99, 8.61, 33.06], [-6.03, 7.48, 30.77], [-4.13, 8.08, 28.36], [-9.85, 0.37, 37.79], [1.28, 8.6, 35.42], [-9.85, 0.37, 33.06], [1.16, 8.68, 30.81], [-9.81, 0.45, 28.96], [-2.53, 1.4, 37.79], [-4.58, 0.36, 35.42], [-2.53, 1.4, 33.06], [-4.39, 0.79, 30.46], [-1.69, 2.03, 27.81]], "largest_force_eV_per_A": 0.072}, "notes_on_the_results": {"known_limit": "Against measurements of liquid metals on crystals with a gap, this method's works of separation did worse than predicting no change. They are those of ideal, clean faces, and can be many times the measured ones, above all on diamond, SiC and nitrides. Our DFT code often warns that a k-mesh, which is shifted off Γ, lacks the crystal's symmetry. For 107 bulk crystals with that warning, the HSE06 gaps were within 0.1 eV of VASP's. Its effect on the slabs is untested. ", "warnings": ["The calculated cell of In differs in shape from its measured one by over 5%, so the fit and the strains may not be the real crystal's."]}, "run_times": ["structure search with the learned potential PET-MAD and D3 (157 atoms): 358 s on 16 vCPUs (AMD EPYC).", "r²SCAN+rVV10 potentials and edges of a bulk crystal in our DFT code (8 atoms): 9 s on 16 vCPUs (AMD EPYC).", "HSE06 band edges of a bulk crystal in our DFT code (8 atoms): 15 s on 16 vCPUs (AMD EPYC).", "r²SCAN+rVV10 relaxation of a slab in our DFT code, 5 runs (45 to 157 atoms): 51 to 811 s each on 16 vCPUs (Intel Xeon).", "r²SCAN+rVV10 single point of a slab in our DFT code, 2 runs (157 atoms): 245 to 313 s each on 60 vCPUs (AMD EPYC).", "r²SCAN+rVV10 single point of a slab in our DFT code, 3 runs (45 to 112 atoms): 71 to 298 s each on 16 vCPUs (Intel Xeon)."]}